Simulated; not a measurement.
{"formula": "Cs2SrPbBr6", "space_group": "P4/mmm", "property": "electric field gradients and quadrupole couplings", "method": {"name": "r²SCAN+rVV10", "program": "dft", "known_error": "In our tests on 74 crystals, 83 quadrupole couplings of various elements lay typically 10% from the measured ones, and within 25% four times in five, though small ones can be far off."}, "notes": ["The gradients are for atoms at rest. Vzz is the tensor's principal value of largest size. A coupling is the size of eQVzz/h, for the isotope's tabulated quadrupole moment Q (Stone, IAEA, INDC(NDS)-0833, 2021). A site's number counts its element's sites in the structure's order.", "Spin–orbit coupling is left out, which can move the gradients at and beside Pb. In our tests it moved some heavy elements' by next to nothing, and Bi's in Bi₂Se₃ by over half.", "We haven't compared a gradient at Pb with measurement, so the known error doesn't cover it.", "The remaining notes are on the crystal's structure and ground state.", "Without spin–orbit coupling, the gap in r²SCAN+rVV10 of a halide of Tl or Pb is typically about 10% too narrow.", "With spin–orbit coupling a gap in r²SCAN+rVV10 is usually too narrow, so it needn't be nearer the real one than the gap without."], "values": {"sites": {"Cs": {"Vzz_1e21_V_per_m2": 0.022, "asymmetry": 0.0, "isotope": "133Cs", "quadrupole_coupling_size_MHz": 0.0019, "highest_NQR_line_MHz": 0.0004}, "Sr": {"Vzz_1e21_V_per_m2": 0.86, "asymmetry": 0.0, "isotope": "87Sr", "quadrupole_coupling_size_MHz": 6.31, "highest_NQR_line_MHz": 1.05}, "Pb": {"Vzz_1e21_V_per_m2": 2.59, "asymmetry": 0.0}, "Br1": {"Vzz_1e21_V_per_m2": 18.6, "asymmetry": 0.02, "Vzz_axis": "at right angles to c (towards a neighbouring Pb)", "isotope": "79Br", "quadrupole_coupling_size_MHz": 139, "highest_NQR_line_MHz": 69.4}, "Br2": {"Vzz_1e21_V_per_m2": 3.44, "asymmetry": 0.13, "Vzz_axis": "at right angles to c (towards a neighbouring Sr)", "isotope": "79Br", "quadrupole_coupling_size_MHz": 25.7, "highest_NQR_line_MHz": 12.9}, "Br3": {"Vzz_1e21_V_per_m2": 10.6, "asymmetry": 0.0, "Vzz_axis": "along c (along its bonds to Pb and Sr)", "isotope": "79Br", "quadrupole_coupling_size_MHz": 78.9, "highest_NQR_line_MHz": 39.4}}}, "structure": {"cell": {"a": 5.896, "c": 11.818}, "sites": [["Cs", "2g", 0, 0, 0.2527], ["Sr", "1c", 0.5, 0.5, 0], ["Pb", "1d", 0.5, 0.5, 0.5], ["Br", "2e", 0, 0.5, 0.5], ["Br", "2f", 0, 0.5, 0], ["Br", "2h", 0.5, 0.5, 0.2505]], "relaxed_in": "r²SCAN+rVV10", "starting_structure": "a calculated one from the Alexandria database"}, "ground_state": {"method": "r²SCAN+rVV10", "program": "dft", "energy_above_hull_meV_per_atom": 43, "magnetic_order": "none"}, "notes_on_the_results": {"notes": ["By Löwdin's projections, Br1's p orbital along the axis of Vzz holds 1.66 electrons, and the two across it 1.89 each on average; Br2's p orbital along the axis of Vzz holds 1.79 electrons, and the two across it 1.84 each on average; Br3's p orbital along the axis of Vzz holds 1.73 electrons, and the two across it 1.87 each on average. These counts move charge from anions to cations, so they compare only between sites with like neighbours, and to about 0.03 electron. In our tests such counts followed large changes of a gradient, but not always those of about 10%."]}, "run_times": {"this_property": ["r²SCAN+rVV10 single point with electric field gradients (10 atoms, 100 k-points): 24 s on 4 vCPUs (Intel Xeon).", "r²SCAN+rVV10 single point (10 atoms, 100 k-points): 31 s on 4 vCPUs (Intel Xeon).", "Together these used 3.7 vCPU-minutes."]}}